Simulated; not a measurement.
{"formula": "PdZn8", "space_group": "I4/mmm", "property": "Bader charges", "method": {"name": "r²SCAN, with Bader's analysis of the density", "program": "our DFT code", "known_error": "In our tests on over 100 crystals, our DFT code's and VASP's mean charges of an element differed by 0.01 e in the median, and by about 0.3 e at most, in perchlorates, where our DFT code's match a calculation with all the electrons."}, "notes": ["Sites are numbered by element in the order of the structure's list, and are given only where an element's atoms differ by 0.05 e or more.", "A Bader charge is not an oxidation state: in a salt it's usually smaller, and in an alloy it also counts how the atoms share the space.", "Our own script averages the atoms' charges, and gives any maximum of the density on a bond between two like atoms of a non-metal or metalloid to those atoms.", "Electrons between the atoms, as in an electride, count as an atom's unless the density has a maximum there."], "values": {"mean_charges_e": {"Pd": -0.63, "Zn": 0.08}, "charges_of_unlike_sites_e": {"Zn1": 0.13, "Zn2": 0.02}, "mean_basin_volumes_Å3": {"Pd": 17.6, "Zn": 13.4}}, "structure": {"cell": {"a": 8.159, "c": 3.757}, "sites": [["Pd", "2a", 0, 0, 0], ["Zn", "8h", 0.3322, 0.3322, 0], ["Zn", "8i", 0.3346, 0, 0]], "relaxed_in": "r²SCAN", "starting_structure": "a calculated one from the Open Quantum Materials Database"}, "ground_state": {"method": "r²SCAN", "program": "our DFT code", "energy_above_hull_meV_per_atom": 45, "magnetic_order": "none"}, "run_times": {"this_property": ["Our DFT code, r²SCAN single point with Bader charges (9 atoms, 648 k-points): 23 s on 4 vCPUs (AMD EPYC)."]}}